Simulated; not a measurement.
{"formula": "MnAl2AsO8", "space_group": "Cmmm", "property": "magnetic ground state among collinear orders", "method": {"name": "r²SCAN+U (U = 1.7 eV on Mn)", "program": "dft", "known_error": "On oxides and halides with a U in our tests, it told rightly whether a magnet has a net moment or is an antiferromagnet in 158 of 184, missed measured ordered moments by 0.3 μB on average, and gave an order to 10 of 11 that really have none. Its competing phases and elements may have used one too. Put on one zero, their energies agreed within 0.13 meV per atom in nine of ten, but about one magnetic run in fifty ended in another state."}, "notes": ["The moments are spins alone, and a site's is that within a sphere whose radius is about 0.4 of its atom's shortest bond.", "A label such as O1 counts that element's sites, in the structure's order.", "The polarisation is averaged over about 0.1 eV.", "Moments that are too large can reverse the polarisation's sign, as they do in iron."], "caution": "Some of these results are doubtful; see the notes after them.", "structure": {"cell": {"a": 6.084, "b": 6.273, "c": 5.696}, "sites": [["Mn", "2a", 0, 0, 0], ["Al", "4l", 0, 0.5, 0.2516], ["As", "2d", 0, 0, 0.5], ["O", "4g", 0.3046, 0, 0], ["O", "4h", 0.2989, 0, 0.5], ["O", "8n", 0, 0.1927, 0.2572]], "relaxed_in": "r²SCAN+U (U = 1.7 eV on Mn)", "starting_structure": "a calculated one from the Alexandria database"}, "values": {"magnetic_order": "ferromagnetic", "kind_of_order_is_decided_in_this_method": false, "net_moment_μB_per_formula_unit": 2.37, "magnetisation_T": 0.25, "site_moments_μB": {"Mn": 2.52, "O1": -0.17, "O3": -0.05}, "spin_polarisation_at_fermi_level_percent": 45, "list_of_orders": [{"order": "parallel spins", "energy_meV_per_magnetic_atom": 0}, {"order": "spins opposed in none of the Mn–Mn pairs at 4.37 Å, all at 5.70 Å and none at 6.08 Å", "energy_meV_per_magnetic_atom": 1.3}, {"order": "spins opposed in half of the Mn–Mn pairs at 4.37 Å, all at 5.70 Å and none at 6.08 Å", "energy_meV_per_magnetic_atom": 21}, {"order": "spins opposed in all of the Mn–Mn pairs at 4.37 Å, none at 5.70 Å and none at 6.08 Å", "energy_meV_per_magnetic_atom": 41}]}, "ground_state": {"method": "r²SCAN+U", "program": "dft", "energy_above_hull_meV_per_atom": 67}, "notes_on_the_results": {"notes": ["By their coarse meshes of k-points, the list's energies can be several meV off.", "The magnetic order is undecided, since the lowest states are too close to rank with confidence. One of them has opposed spins and no net moment, and the values are for another.", "This is the lowest state found from 12 collinear starts. The list's distances and energies, per Mn, are from rougher runs with fewer k-points, on the structure relaxed from parallel spins. With the full k-points, and relaxed only where that promised a gain, the best other state lies 1.6 meV per Mn higher. The list leaves out further states, from +42 up.", "The electrons with a U may settle in several states, and this is the lowest that a search found in this cell.", "The ground state's Fermi level lies about 0.7 eV below a gap of about 1.5 eV, with 1 hole between them for every 12 atoms.", "The crystal comes out as a metal with its U, which suits insulators: a U favours moments, and an order of charges or orbitals that would open a gap can be missed."]}}